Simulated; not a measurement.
{"formula": "KPd2O3", "space_group": "R-3m", "property": "phonon spectrum", "method": {"name": "harmonic phonons by finite displacements in r²SCAN", "program": "The DFT code for the forces and phonopy 4.13 for the interpolation, with our own scripts for the force constants and sums", "known_error": "In our tests of r²SCAN on insulators without moments, the highest optical frequency at Γ, without any longitudinal shift, was typically 1.3% from the measured one (91 crystals) and the entropy at 298 K 1.2% (62), with nine in ten within about 6 and 4%, but one soft polar mode was 30% too low."}, "notes": ["The force constants are from frozen waves at 4 distinct wavevectors, on a superlattice that is at least 12 Å across.", "The LO–TO splitting is from Born charges and ε∞ found by perturbation theory with r²SCAN.", "The optical frequencies at Γ are without the shift of the longitudinal modes.", "The sums over the modes are given whether or not the crystal survives to each temperature, and leave out anharmonicity and thermal expansion.", "An instability between the calculated wavevectors could be missed, as could a weak one to a uniform strain.", "The Debye temperature is that of a Debye spectrum with the same mean frequency, and can lie far from the usual one, which rests on the sound waves.", "Wavevectors q are in the reciprocal axes of the conventional cell."], "caution": "Some of these results are doubtful; see the notes after them.", "structure": {"cell": {"a": 6.127, "c": 18.382}, "sites": [["K", "6c", 0, 0, 0.1706], ["Pd", "3a", 0, 0, 0], ["Pd", "9e", 0.5, 0, 0], ["O", "18h", 0.1668, 0.8332, 0.7213]], "relaxed_in": "r²SCAN", "starting_structure": "a measured one from the Crystallography Open Database"}, "values": {"has_imaginary_modes": false, "highest_frequency_cm-1": 599, "optical_frequencies_at_gamma_cm-1": [100, 100, 132, 132, 135, 135, 164, 170, 178, 178, 204, 215, 241, 318, 318, 365, 365, 409, 468, 472, 480, 480, 485, 485, 493, 493, 507, 507, 508, 550, 550, 550, 551], "highest_longitudinal_frequency_at_gamma_cm-1": 599, "frequencies_at_zone_boundary_cm-1": {"q = (0, 0, 3/2)": [35, 35, 81, 95, 95, 123, 123, 142, 142, 168, 178, 178, 188, 204, 211, 239, 319, 319, 363, 363, 409, 468, 473, 480, 480, 486, 486, 493, 493, 507, 507, 508, 550, 550, 554, 574], "q = (1/2, 0, 1/2)": [71, 74, 87, 108, 108, 120, 120, 131, 145, 149, 164, 172, 178, 190, 194, 220, 243, 297, 403, 434, 446, 451, 456, 463, 477, 487, 491, 504, 506, 509, 511, 516, 537, 541, 571, 574], "q = (0, 1/2, 1)": [81, 82, 86, 110, 113, 117, 124, 134, 138, 152, 158, 159, 188, 190, 196, 217, 241, 298, 401, 430, 447, 447, 457, 463, 477, 484, 491, 501, 511, 511, 512, 515, 538, 539, 570, 579]}, "dispersion_cm-1": {"(ζ, 0, 0)": {"ζ = 0": [0, 0, 0, 100, 104, 132, 132, 135, 135, 164, 170, 178, 178, 204, 215, 241, 318, 318, 365, 365, 409, 469, 472, 480, 480, 485, 493, 493, 495, 507, 508, 519, 550, 550, 551, 599], "ζ = 3/4*": [57, 60, 89, 95, 105, 121, 123, 132, 142, 158, 167, 174, 181, 196, 204, 219, 288, 307, 381, 393, 426, 460, 466, 475, 486, 486, 491, 494, 505, 507, 513, 514, 542, 554, 557, 578], "ζ = 3/2": [81, 82, 86, 110, 113, 117, 124, 134, 138, 152, 158, 159, 188, 190, 196, 217, 241, 298, 401, 430, 447, 447, 457, 463, 477, 484, 491, 501, 511, 511, 512, 515, 538, 539, 570, 579]}, "(ζ, ζ, 0)": {"ζ = 0": [0, 0, 0, 100, 104, 132, 132, 135, 135, 164, 170, 178, 178, 204, 215, 241, 318, 318, 365, 365, 409, 469, 472, 480, 480, 485, 493, 493, 495, 507, 508, 519, 550, 550, 551, 599], "ζ = 1/3*": [71, 82, 93, 95, 119, 121, 128, 141, 148, 149, 163, 165, 177, 181, 197, 200, 269, 270, 428, 429, 432, 457, 458, 459, 482, 484, 485, 501, 510, 510, 516, 522, 522, 561, 561, 570], "ζ = 1/2": [81, 82, 86, 110, 113, 117, 124, 134, 138, 152, 158, 159, 188, 190, 196, 217, 241, 298, 401, 430, 447, 447, 457, 463, 477, 484, 491, 501, 511, 511, 512, 515, 538, 539, 570, 579]}, "(0, 0, ζ)": {"ζ = 0": [0, 0, 0, 100, 100, 132, 132, 135, 135, 170, 175, 178, 178, 204, 237, 246, 318, 318, 365, 365, 409, 469, 473, 480, 480, 485, 485, 493, 493, 507, 507, 508, 550, 550, 551, 574], "ζ = 3/4*": [24, 24, 56, 98, 98, 126, 126, 140, 140, 169, 178, 178, 178, 204, 229, 241, 319, 319, 364, 364, 409, 469, 472, 480, 480, 485, 485, 493, 493, 507, 507, 508, 550, 550, 553, 574], "ζ = 3/2": [35, 35, 81, 95, 95, 123, 123, 142, 142, 168, 178, 178, 188, 204, 211, 239, 319, 319, 363, 363, 409, 468, 473, 480, 480, 486, 486, 493, 493, 507, 507, 508, 550, 550, 554, 574]}}, "density_of_states": {"bin_width_cm-1": 40, "percent_of_modes": [1, 5, 10, 13, 12, 5, 2, 3, 0, 2, 5, 10, 22, 7, 5]}, "mean_frequency_cm-1": 323, "mean_frequency_by_element_cm-1": {"K": 136, "Pd": 211, "O": 461}, "debye_temperature_of_the_mean_frequency_K": 620, "widest_gap_cm-1": 44, "branch_groups": [{"branches": 18, "range_cm-1": [0, 319], "kinetic_energy_percent": {"Pd": 58, "K": 33}}, {"branches": 18, "range_cm-1": [363, 599], "kinetic_energy_percent": {"O": 91}}], "zero_point_energy_meV_per_atom": 60.1, "vibrational_free_energy_meV_per_atom": {"50 K": 60, "100 K": 58, "200 K": 47, "298 K": 28, "600 K": -67, "1000 K": -249}, "vibrational_entropy_J_per_K_mol_atoms": {"50 K": 1.9, "100 K": 6.2, "200 K": 14.8, "298 K": 21.9, "600 K": 37.3, "1000 K": 49.5}, "isochoric_heat_capacity_J_per_K_mol_atoms": {"50 K": 3.9, "100 K": 8.9, "200 K": 16.0, "298 K": 19.8, "600 K": 23.4, "1000 K": 24.4}, "isochoric_specific_heat_at_298_K_J_per_g_K": 0.396, "mean_on_site_force_constant_N_per_m": {"K": 48, "Pd": 388, "O": 211}, "rms_displacement_along_one_axis_at_298_K_Å": null, "rms_displacement_along_one_axis_at_0_K_Å": null, "rms_displacement_by_axis_at_298_K_Å": null}, "ground_state": {"method": "r²SCAN", "program": "dft", "energy_above_hull_meV_per_atom": 0, "magnetic_order": "none"}, "notes_on_the_results": {"notes": ["No mode is imaginary at the wavevectors that were calculated. Between them the interpolation dips to 5i cm⁻¹ in a few modes, which is probably its own error.", "The zone's boundary is listed only where a wave doubles the cell. The softest mode there has 82% of its kinetic energy on Pd and 17% on O, and moves the atoms mostly perpendicular to c.", "The displacements are unsettled and may be far off, and the sums at 50 to 200 K are less sure than the rest, since they rest on the longest waves, which the interpolation makes too soft.", "The dispersion's lines are in the reciprocal axes of the conventional cell, and run from Γ up to the wave that doubles the primitive cell. A point with * is interpolated, which is least sure for the lowest branches, and can make a real mode imaginary. At ζ = 0 the longitudinal modes have their shift for that direction. Here the interpolation may well make the lowest modes too soft.", "The remaining notes are on the crystal's structure and ground state.", "In our tests on compounds of Rh, Ir, Pd, Pt or Au with oxygen or a halogen, so narrow a gap in r²SCAN was typically 45 to 65% narrower than HSE06's, which may itself be too wide."]}, "run_times": {"this_property": ["r²SCAN single point (12 atoms, 400 k-points): 27 s on 4 vCPUs (AMD EPYC).", "r²SCAN single point, 40 runs: from 21 s (12 atoms, 400 k-points) to 92 s (24 atoms, 200 k-points) on 16 vCPUs (AMD EPYC), summing to 32 min.", "r²SCAN DFPT permittivity and Born charges with their ground state (12 atoms, 100 k-points, further k-points of its own for the field's response): 22 s on 16 vCPUs (AMD EPYC).", "phonopy, phonon spectrum and thermal properties from given force constants (12 atoms): 3 s on 4 vCPUs (AMD EPYC).", "phonopy, phonon density of states from given force constants (12 atoms): 2 s on 4 vCPUs (AMD EPYC).", "phonopy, phonon dispersion from given force constants (12 atoms): 1 s on 4 vCPUs (AMD EPYC).", "Together these used 8.6 vCPU-hours."]}}